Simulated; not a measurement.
{"formula": "Y4Si2O7S3", "space_group": "I4_1/amd", "property": "point defect", "of": {"defect": "S on Si's site"}, "method": {"name": "r²SCAN supercell at one k-point, searched from several starting structures in PBEsol, relaxed in VASP, given its energies by single points in our DFT code, corrected for its size, and set against HSE06's band edges", "program": "VASP 6.6.1 for the supercells' structures, with our DFT code for their energies, our DFT code for the band edges and the permittivity, and pydefect 0.10.1 for the correction", "known_error": "This sort of defect wasn't checked systematically, but donors' levels deeper than 0.1 eV were 0.4 eV from measured ones on average, and anion vacancies' 0.6 eV; formation energies were 0.5 eV off for Schottky and Frenkel pairs, nearly all in halides, and a like calculation of neutral oxygen vacancies was 0.8 eV off. All those tests but the oxygen vacancies' had VASP's energies for the supercells, and not our DFT code's. The cells weren't relaxed again in our DFT code, which would usually change the energies only slightly."}, "notes": ["Charges from +2 to 0 were calculated, in a supercell of 64 atoms whose images lie 10.7 Å apart. There, at one mean-value k-point, away from Γ, VASP relaxed twelve defect structures with PBEsol, and then, with r²SCAN, the best at each charge that the defect held. A relaxation stops, often at its first step in the second functional, once it is predicted to gain under 4 meV more in the first or 8 meV in the second, and that gain is counted. One that runs out of steps may have up to 50 meV left. The size correction (after Kumagai and Oba) uses a static permittivity of 16.4 to 19.5 by axis.", "O₂ is taken as no richer than at 1000 K and 1 bar, and all else is at 0 K.", "The remaining notes are on the crystal's structure and ground state.", "The gap in r²SCAN is typically 20 to 30% too narrow, by our tests."], "caution": "Some of these results are doubtful; see the notes after them.", "structure": {"origin_choice": 2, "cell": {"a": 11.674, "c": 13.638}, "sites": [["Y", "16g", 0.1718, 0.4218, 0.875], ["Y", "16h", 0, 0.0136, 0.3409], ["Si", "16h", 0, 0.1249, 0.0961], ["O", "8e", 0, 0.25, 0.1482], ["O", "16h", 0, 0.0178, 0.1738], ["O", "32i", 0.1224, 0.1089, 0.0415], ["S", "4a", 0, 0.75, 0.125], ["S", "4b", 0, 0.25, 0.375], ["S", "16f", 0.3535, 0, 0]], "relaxed_in": "r²SCAN", "starting_structure": "a measured one from the Crystallography Open Database"}, "values": {"host_band_gap_eV": 3.53, "stable_charges": [2, 0], "further_charges_may_be_stable": true, "transition_levels": [{"charges": "+2/0", "above_valence_band_eV": 1.1, "below_conduction_band_eV": 2.43}], "formation_energy_with_fermi_level_at_valence_band_top_eV": {"+2": 1.77, "+1": 3.54, "0": 3.97}, "formation_energy_with_fermi_level_in_mid_gap_eV": 3.97, "growth_for_these_energies": {"favours_the_defect": "most", "chemical_potentials_from_elements_at_0_K_eV": {"S": 0.0, "Si": -3.62}, "in_equilibrium_with": ["elemental S", "solid Y₂S₃ (structure by analogy)", "solid Y₂SiO₄S (structure by analogy)"]}, "opposite_growth": {"chemical_potentials_from_elements_at_0_K_eV": {"S": -1.81, "Si": 0.0}, "in_equilibrium_with": ["elemental Si", "solid Y₂S₃ (structure by analogy)", "solid Y₂SiO₄S (structure by analogy)"], "adds_to_formation_energy_eV": 5.42}}, "ground_state": {"method": "r²SCAN", "program": "our DFT code", "energy_above_hull_meV_per_atom": 0, "magnetic_order": "none"}, "notes_on_the_results": {"notes": ["Aligned by the mean electrostatic potential, HSE06's valence-band top lies 0.43 eV below r²SCAN's, and its conduction-band bottom 0.13 eV above r²SCAN's, whose gap is 2.97 eV with the supercell's settings. Unless it is said below, a deep level stays put while those edges move, so its depth changes by that edge's shift.", "The formation energies and levels are from single points in our DFT code with r²SCAN, at the same k-point, on the structures that VASP relaxed: the perfect cell's and the defect's at charges of +2, +1 and 0. The elements' energies are our DFT code's too, as the chemical potentials are. The structures, the spins and the orbitals that decide which states count are VASP's. So are r²SCAN's own gap and band edges above.", "The level (+2/0) takes more than one electron at once (negative U), and there the charge +1 lies 0.67 eV higher.", "At a charge of +2, it has 4 O at 1.46 to 1.50 Å, where Si had 4 O at 1.63 Å. At a charge of 0, it has 3 O at 1.53 to 1.60 Å, where Si had 4 O at 1.63 Å (of which 1 O is now 2.48 Å away), and 2 O atoms have moved 1.5 to 1.7 Å off their sites.", "No run was made at a negative charge, since the search stops where PBEsol shows no level of the defect's own for more electrons, so such a state isn't ruled out.", "Only the nearest neighbours are listed, so longer bonds may be left out. HSE06 often makes so wide a gap too narrow, by a few tenths of an eV or, in the widest, by over 2 eV, so levels may lie further from one edge or both than is given, and one just inside the true gap may be missed. The edges' error also passes into the formation energies of charged states, and of those with a shallow or localised carrier."]}, "run_times": {"this_property": ["Our DFT code, r²SCAN single point (64 atoms, 16 k-points): 24 s on 4 vCPUs (Intel Xeon 6975P-C).", "Our DFT code, HSE06 single point with band energies (64 atoms, 16 k-points, bands at 1 k-point): 4.5 min on 32 vCPUs (AMD EPYC).", "Our DFT code, r²SCAN single point with band energies (64 atoms, 3×3×3 k-mesh, bands at 4 k-points): 14 s on 16 vCPUs (AMD EPYC).", "Our DFT code, r²SCAN DFPT Γ-point phonons, permittivity and Born charges with their ground state (64 atoms, 16 k-points, further k-points of its own for the field's response): 3.7 min on 16 vCPUs (AMD EPYC).", "pydefect, finite-size charge corrections, 9 runs: 2 to 3 s each on 4 vCPUs (AMD EPYC), summing to 19 s.", "Our DFT code, r²SCAN single point, 4 runs (64 atoms, 1 k-point): from 14 s to 28 s (spin-polarised, charged cell) on 4 vCPUs (Intel Xeon), summing to 72 s.", "Its runs, timed or not, include those on the perfect crystal, and any on an element, but not those behind its hull of competing phases."]}}